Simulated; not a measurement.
{"material": "amorphous Sn₀.₉La₀.₁O₁.₉₅ on SiGe", "family": "amorphous insulators on silicon, germanium and other cubic channels", "design": {"channel": "SiGe", "host": "Sn", "guest": "La", "share": 0.1, "nitrogen": 0}, "what": "one cell of amorphous Sn₀.₉La₀.₁O₁.₉₅", "formula": "La4Sn33O72", "method": "Quenched from the melt with the learned potential PET-MAD, which also gave the vibrations, and relaxed with its cell in r²SCAN (our DFT code). The gap with vibrations is from one snapshot, so its difference from the gap at rest is noisy. A gap is at Γ. It passes over one filled level for every 20 anions, and up to as many empty ones that are spread over fewer than ten atoms. The optical permittivity is from r²SCAN in VASP.", "check_against_measurements": {"summary": "This method failed its check, against internal photoemission from one group on 12 channels and photoemission from seven groups on silicon. Between channels, a change in the insulator's conduction edge over the channel's valence edge was 0.68 eV off (root mean square), where 0.5 was allowed and predicting no change gives 0.70. A change of insulator was 0.69 eV off for electrons, against 0.64, and 0.87 for holes, against 0.92. Without silica, both were about twice as far off as predicting no change. Against internal photoemission, the conduction edges of insulators other than silica lay 0.5 eV too low on silicon, on average, and 0.5 eV too high on germanium. Barriers for holes were 0.7 eV too high on average, and Al₂O₃'s and HfO₂'s on silicon 0.9 to 2.3 eV too high. Nine of the alloy channels weren't compared, SiGe among them. The channel's gap, which the barrier for electrons subtracts, is unchecked, as are the density, the permittivity and the bonds.", "properties": {}}, "caveats": ["By our own rule, a cell is partly crystallised if its cations' strongest Bragg peak is over half a perfect crystal's. Glassy ones have 0.15 to 0.4 of it, and some lie between.", "The hybrid's gaps of these glasses can miss those of real films by about 2 eV either way. Silica's is 9.9 eV against a measured 8.9 (Afanas'ev and Stesmans, 2000)."], "quench_ps": 14.4, "partly_crystallised": false, "density_g_cm3": 6.516, "optical_permittivity_zz": 4.135, "gap_ev": {"r2scan": 1.706, "hse06": 2.725, "dielectric_dependent_pbe0": 3.38, "dielectric_dependent_pbe0_with_vibrations": 3.208}, "cations": {"La": {"anions_around": 7.5, "median_bond_angstrom": 2.531}, "Sn": {"anions_around": 5.848, "median_bond_angstrom": 2.072}}, "largest_force_left_ev_angstrom": 0.047, "structure_from_learned_potential": {"lattice_angstrom": [[11.307, 0.0, 0.0], [0.0, 11.307, 0.0], [0.0, 0.0, 11.307]], "sites_fractional": [["La", 0.4517, 0.7976, 0.1379], ["O", 0.8923, 0.6631, 0.5652], ["O", 0.9865, 0.2325, 0.6025], ["Sn", 0.0072, 0.4914, 0.0859], ["Sn", 0.1436, 0.2944, 0.5324], ["O", 0.209, 0.0824, 0.0406], ["O", 0.4116, 0.0099, 0.1584], ["Sn", 0.3894, 0.1104, 0.0117], ["O", 0.8859, 0.4557, 0.6948], ["O", 0.8087, 0.7081, 0.8294], ["O", 0.0466, 0.4565, 0.2549], ["O", 0.2192, 0.8573, 0.7215], ["O", 0.1606, 0.0711, 0.5661], ["Sn", 0.1457, 0.7065, 0.2493], ["O", 0.8744, 0.1031, 0.7502], ["Sn", 0.2509, 0.0184, 0.2359], ["O", 0.9584, 0.1091, 0.9938], ["Sn", 0.6625, 0.2741, 0.4387], ["O", 0.1009, 0.8807, 0.9662], ["O", 0.1462, 0.815, 0.4778], ["O", 0.8551, 0.5684, 0.151], ["O", 0.3253, 0.0285, 0.4024], ["O", 0.1101, 0.615, 0.7172], ["Sn", 0.398, 0.4868, 0.3191], ["Sn", 0.383, 0.2044, 0.4129], ["O", 0.999, 0.6769, 0.3553], ["Sn", 0.5147, 0.6187, 0.8695], ["O", 0.8578, 0.0013, 0.2202], ["O", 0.315, 0.4221, 0.1669], ["O", 0.5362, 0.1535, 0.4971], ["O", 0.4385, 0.6588, 0.7095], ["O", 0.7107, 0.2171, 0.6168], ["Sn", 0.7107, 0.801, 0.9582], ["Sn", 0.6692, 0.5372, 0.1691], ["Sn", 0.7904, 0.0817, 0.9022], ["La", 0.2521, 0.6245, 0.5599], ["Sn", 0.1037, 0.2026, 0.9388], ["O", 0.7591, 0.8091, 0.1348], ["O", 0.1536, 0.6045, 0.0952], ["O", 0.6638, 0.1471, 0.2807], ["O", 0.2272, 0.4531, 0.8782], ["Sn", 0.2228, 0.9587, 0.8632], ["O", 0.4619, 0.4534, 0.9201], ["O", 0.6453, 0.0297, 0.8114], ["Sn", 0.8506, 0.2792, 0.7133], ["Sn", 0.9385, 0.1279, 0.3337], ["O", 0.1132, 0.0819, 0.8015], ["O", 0.5857, 0.8735, 0.3001], ["O", 0.2894, 0.219, 0.8885], ["Sn", 0.5874, 0.3241, 0.9129], ["Sn", 0.3359, 0.3184, 0.7477], ["O", 0.6261, 0.9025, 0.5712], ["Sn", 0.4999, 0.8282, 0.6736], ["O", 0.2721, 0.3682, 0.3917], ["O", 0.851, 0.9142, 0.9465], ["Sn", 0.7434, 0.2609, 0.1647], ["O", 0.6857, 0.3938, 0.0515], ["O", 0.9134, 0.2452, 0.1959], ["O", 0.085, 0.2311, 0.3724], ["O", 0.1679, 0.3466, 0.7001], ["Sn", 0.2699, 0.9375, 0.5559], ["Sn", 0.0069, 0.0559, 0.6439], ["O", 0.5046, 0.2511, 0.7654], ["O", 0.595, 0.9152, 0.0449], ["O", 0.9833, 0.5494, 0.9244], ["O", 0.3821, 0.8031, 0.5379], ["O", 0.6442, 0.6733, 0.5824], ["Sn", 0.9857, 0.9597, 0.0887], ["Sn", 0.5771, 0.1039, 0.6676], ["O", 0.3785, 0.6681, 0.9797], ["O", 0.8382, 0.2574, 0.4194], ["O", 0.4523, 0.5798, 0.4581], ["O", 0.6342, 0.5184, 0.762], ["O", 0.969, 0.8823, 0.6659], ["Sn", 0.9685, 0.8191, 0.4993], ["O", 0.9466, 0.012, 0.4724], ["Sn", 0.6809, 0.9848, 0.1895], ["La", 0.9061, 0.4695, 0.4218], ["O", 0.0749, 0.0305, 0.2331], ["Sn", 0.6578, 0.7866, 0.4376], ["O", 0.7458, 0.2626, 0.8618], ["Sn", 0.3, 0.5159, 0.0196], ["O", 0.7137, 0.3984, 0.2789], ["O", 0.3869, 0.4508, 0.6474], ["O", 0.4982, 0.3342, 0.3631], ["O", 0.2554, 0.8393, 0.2125], ["Sn", 0.0652, 0.4625, 0.7888], ["O", 0.005, 0.7932, 0.1601], ["O", 0.6796, 0.4354, 0.5259], ["Sn", 0.5397, 0.5198, 0.5964], ["O", 0.5774, 0.7855, 0.834], ["O", 0.109, 0.3346, 0.0672], ["O", 0.0822, 0.459, 0.5089], ["O", 0.4987, 0.5768, 0.2016], ["O", 0.4271, 0.9962, 0.6722], ["O", 0.2935, 0.1945, 0.2446], ["O", 0.265, 0.6156, 0.3374], ["La", 0.013, 0.7569, 0.8274], ["O", 0.3125, 0.2342, 0.5749], ["O", 0.509, 0.2288, 0.0355], ["Sn", 0.8612, 0.728, 0.2471], ["O", 0.6302, 0.6447, 0.0149], ["O", 0.9899, 0.3103, 0.8495], ["O", 0.3847, 0.9599, 0.919], ["Sn", 0.7811, 0.6055, 0.6898], ["O", 0.7154, 0.6434, 0.3212], ["O", 0.8238, 0.8328, 0.3934], ["Sn", 0.1707, 0.3271, 0.2424], ["O", 0.7175, 0.1172, 0.0593]]}, "structure_after_r2scan": {"lattice_angstrom": [[11.72, 0.299, -0.035], [0.299, 11.122, -0.09], [-0.035, -0.09, 11.006]], "sites_fractional": [["La", 0.454, 0.8035, 0.1431], ["O", 0.8752, 0.666, 0.5711], ["O", 0.9924, 0.2253, 0.6008], ["Sn", 0.0059, 0.4921, 0.0792], ["Sn", 0.157, 0.2678, 0.5409], ["O", 0.2061, 0.0674, 0.0316], ["O", 0.4055, 0.0092, 0.1617], ["Sn", 0.392, 0.0996, 0.007], ["O", 0.8698, 0.4522, 0.6783], ["O", 0.7931, 0.7064, 0.8315], ["O", 0.0469, 0.4598, 0.2547], ["O", 0.2458, 0.8727, 0.7046], ["O", 0.1559, 0.0682, 0.5439], ["Sn", 0.136, 0.718, 0.2672], ["O", 0.8825, 0.0947, 0.7434], ["Sn", 0.2459, 0.0172, 0.2308], ["O", 0.9654, 0.1081, 0.9868], ["Sn", 0.6623, 0.2774, 0.4383], ["O", 0.0942, 0.8668, 0.9627], ["O", 0.1252, 0.8004, 0.4412], ["O", 0.8497, 0.5642, 0.1373], ["O", 0.3369, 0.0314, 0.392], ["O", 0.114, 0.6238, 0.7148], ["Sn", 0.3883, 0.4903, 0.3231], ["Sn", 0.3934, 0.205, 0.3996], ["O", 0.9787, 0.6603, 0.3564], ["Sn", 0.5104, 0.6168, 0.8788], ["O", 0.8602, 0.0105, 0.2205], ["O", 0.3083, 0.4265, 0.1671], ["O", 0.544, 0.1559, 0.4923], ["O", 0.4349, 0.6608, 0.7127], ["O", 0.7148, 0.2147, 0.6161], ["Sn", 0.7013, 0.8141, 0.9541], ["Sn", 0.6575, 0.5398, 0.1746], ["Sn", 0.8036, 0.0826, 0.8998], ["La", 0.2573, 0.6697, 0.5695], ["Sn", 0.1068, 0.2002, 0.9298], ["O", 0.7577, 0.8168, 0.1319], ["O", 0.1414, 0.6097, 0.0977], ["O", 0.6678, 0.1577, 0.2811], ["O", 0.2336, 0.4626, 0.8694], ["Sn", 0.2195, 0.9395, 0.8729], ["O", 0.4606, 0.4441, 0.9127], ["O", 0.664, 0.0243, 0.8143], ["Sn", 0.8546, 0.275, 0.7083], ["Sn", 0.9443, 0.1312, 0.3372], ["O", 0.1239, 0.073, 0.7942], ["O", 0.5887, 0.8923, 0.3026], ["O", 0.2957, 0.2176, 0.9019], ["Sn", 0.5907, 0.3085, 0.9178], ["Sn", 0.3483, 0.3349, 0.7779], ["O", 0.6318, 0.9148, 0.5814], ["Sn", 0.5068, 0.8279, 0.674], ["O", 0.2709, 0.3607, 0.3997], ["O", 0.8525, 0.9101, 0.949], ["Sn", 0.753, 0.2661, 0.1675], ["O", 0.6743, 0.3928, 0.0551], ["O", 0.9167, 0.2542, 0.1967], ["O", 0.0788, 0.2442, 0.3737], ["O", 0.1884, 0.3114, 0.7156], ["Sn", 0.3109, 0.9941, 0.5733], ["Sn", 0.0165, 0.0456, 0.6398], ["O", 0.5107, 0.245, 0.7674], ["O", 0.5915, 0.931, 0.0475], ["O", 0.9933, 0.5415, 0.9085], ["O", 0.396, 0.8315, 0.532], ["O", 0.6284, 0.6842, 0.5816], ["Sn", 0.9842, 0.9594, 0.09], ["Sn", 0.5942, 0.0985, 0.6642], ["O", 0.3723, 0.6704, 0.9832], ["O", 0.8359, 0.2575, 0.4242], ["O", 0.4386, 0.5877, 0.464], ["O", 0.6272, 0.522, 0.7641], ["O", 0.9908, 0.8694, 0.6617], ["Sn", 0.9595, 0.8092, 0.4925], ["O", 0.9462, 0.0061, 0.4716], ["Sn", 0.6875, 0.9922, 0.1903], ["La", 0.9197, 0.4555, 0.4319], ["O", 0.0751, 0.0328, 0.2335], ["Sn", 0.6592, 0.798, 0.4378], ["O", 0.7531, 0.2644, 0.8618], ["Sn", 0.2855, 0.5289, 0.0231], ["O", 0.7134, 0.4041, 0.2862], ["O", 0.3847, 0.438, 0.6422], ["O", 0.4944, 0.3381, 0.3542], ["O", 0.2518, 0.8352, 0.2085], ["Sn", 0.0746, 0.4557, 0.7545], ["O", 0.9968, 0.7955, 0.171], ["O", 0.6631, 0.439, 0.528], ["Sn", 0.5252, 0.5201, 0.6017], ["O", 0.569, 0.7845, 0.8386], ["O", 0.1097, 0.3335, 0.0614], ["O", 0.0798, 0.4397, 0.5569], ["O", 0.4903, 0.5771, 0.208], ["O", 0.4469, 0.0071, 0.6924], ["O", 0.2872, 0.1941, 0.2314], ["O", 0.2508, 0.6094, 0.3468], ["La", 0.9908, 0.7448, 0.8332], ["O", 0.3252, 0.1942, 0.5685], ["O", 0.5101, 0.2125, 0.0349], ["Sn", 0.8545, 0.7203, 0.2414], ["O", 0.6192, 0.6541, 0.0249], ["O", 0.9949, 0.3126, 0.8354], ["O", 0.3795, 0.9365, 0.9263], ["Sn", 0.7637, 0.6018, 0.6861], ["O", 0.7069, 0.6527, 0.3153], ["O", 0.8163, 0.8375, 0.3905], ["Sn", 0.1715, 0.3315, 0.2431], ["O", 0.7259, 0.1233, 0.0571]]}, "run_times": ["r²SCAN and HSE06 on the channel's crystal in our DFT code (8 atoms): 40 s on 16 vCPUs (AMD EPYC).", "melt, quench and vibrations of the glass with PET-MAD, 6 runs (109 atoms): 833 to 1,962 s each on 4 vCPUs (AMD EPYC, Intel Xeon).", "r²SCAN relaxation of the glass in our DFT code, 6 runs (109 atoms): 320 to 971 s each on 16 vCPUs (Intel Xeon).", "levels of the glass in our DFT code, once with HSE06 and twice with dielectric-dependent PBE0, 6 runs (109 atoms): 353 to 1,019 s each on 16 vCPUs (AMD EPYC, Intel Xeon).", "melt and quench of the insulator on the channel with PET-MAD, 10 runs (228 atoms): 591 to 2,009 s each on 16 vCPUs (AMD EPYC, Intel Xeon).", "r²SCAN relaxation of the stack in our DFT code, 10 runs (228 atoms): 285 to 948 s each on 16 vCPUs (AMD EPYC, Intel Xeon)."]}